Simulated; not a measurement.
{"formula": "Gd2Cu2O2TeS", "space_group": "P4mm", "property": "Mössbauer parameters", "of": {"nucleus": "155Gd"}, "method": {"name": "r²SCAN", "program": "dft", "known_error": "In our tests its isomer shifts missed 17 measured ones by 0.02 mm/s on average, of a range of 0.7."}, "notes": ["The parameters are for atoms at rest. Velocities are for the γ ray of 86.5 keV. The coupling is eQVzz, for the ground level's tabulated quadrupole moment Q of +1270 mb (Stone, IAEA, INDC(NDS)-0833, 2021). A site's number counts its element's sites in the structure's order.", "The isomer shift is against a source in SmPd₃, from the density at the nucleus by a straight line that is fitted to the measured shifts of 17 sites. Thirteen of those sites are in closely related silicides, and none is in an oxide. In our tests on three metals, Vzz was 0.4 to 1.6 times the measured one.", "Spin–orbit coupling is left out, which can move the gradients at and beside Gd and Te. In our tests it moved some heavy elements' by next to nothing, and Bi's in Bi₂Se₃ by over half.", "The gradients are those of the magnetic state, whose order, uneven filling of the orbitals or slight distortion can give a site a gradient or an asymmetry that the structure's symmetry forbids.", "The remaining notes are on the crystal's structure and ground state.", "The gap in r²SCAN is typically 20 to 30% too narrow, by our tests.", "With spin–orbit coupling a gap in r²SCAN is usually too narrow, so it needn't be nearer the real one than the gap without.", "r²SCAN can choose the wrong magnetic order, or give one to a crystal that really has none."], "caution": "The crystal's structure or ground state is in some doubt; see the notes after the results.", "structure": {"cell": {"a": 3.935, "c": 8.887}, "sites": [["Gd", "1a", 0, 0, 0], ["Gd", "1b", 0.5, 0.5, 0.257], ["Cu", "2c", 0.5, 0, 0.6767], ["O", "2c", 0.5, 0, 0.1288], ["Te", "1a", 0, 0, 0.4706], ["S", "1b", 0.5, 0.5, 0.8233]], "relaxed_in": "r²SCAN", "starting_structure": "a calculated one from the Open Quantum Materials Database"}, "values": {"sites": {"Gd1": {"isomer_shift_mm_per_s": 0.54, "quadrupole_coupling_mm_per_s": 5.95, "Vzz_1e21_V_per_m2": 13.5, "asymmetry": 0, "Vzz_axis": "along c"}, "Gd2": {"isomer_shift_mm_per_s": 0.52, "quadrupole_coupling_mm_per_s": 6.09, "Vzz_1e21_V_per_m2": 13.8, "asymmetry": 0, "Vzz_axis": "along c"}}, "mean_isomer_shift_mm_per_s": 0.53}, "ground_state": {"method": "r²SCAN", "program": "dft", "energy_above_hull_meV_per_atom": 76, "magnetic_order": "ferrimagnetic", "kind_of_order_is_decided_in_this_method": false}, "notes_on_the_results": {"notes": ["No hyperfine field is given, since in our tests at Eu and Gd its contact part was 3 to 8 times the whole measured field.", "The remaining notes are on the crystal's structure and ground state.", "The magnetic order is undecided, since the lowest states are too close to rank with confidence. Its opposed Gd moments are equal, as in an antiferromagnet, and it counts as ferrimagnetic only because no symmetry relates their sites."]}, "run_times": {"this_property": ["r²SCAN single point with electric field gradients (8 atoms, 392 k-points, spin-polarised): 2.3 min on 4 vCPUs (Intel Xeon)."]}}